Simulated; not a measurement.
{"formula": "GaCrS3", "space_group": "Pnma", "property": "band gap and magnetic moments under pressure", "method": {"name": "r²SCAN, from cells of slightly less and more volume with the shape and atoms relaxed, at 0 K", "program": "dft", "known_error": "In our tests of r²SCAN on nine mostly stiff crystals without moments, the gap's dE/d ln V was on average 1.0 eV from the measured one and its dE/dP 7 meV per GPa, though a soft crystal's error per GPa can be many times that, and those tests say nothing of a magnet's slopes."}, "notes": ["The remaining notes are on the crystal's structure and ground state.", "r²SCAN can choose the wrong magnetic order, or give one to a crystal that really has none."], "caution": "Some of these results are doubtful; see the notes after them.", "values": {"gap_slope_with_pressure_meV_per_GPa": 0.5, "gap_slope_with_log_volume_eV": -0.02, "least_direct_gap_slope_with_log_volume_eV": 0.34, "log_moment_slope_with_log_volume": 0.27, "hydrostatic_bulk_modulus_GPa": 42.1}, "structure": {"cell": {"a": 9.783, "b": 3.586, "c": 11.881}, "sites": [["Ga", "4c", 0.2345, 0.25, 0.2042], ["Cr", "4c", 0.404, 0.25, 0.8903], ["S", "4c", 0.2615, 0.25, 0.3932], ["S", "4c", 0.4065, 0.25, 0.683], ["S", "4c", 0.4266, 0.25, 0.0953]], "relaxed_in": "r²SCAN", "starting_structure": "a calculated one from the Open Quantum Materials Database"}, "ground_state": {"method": "r²SCAN", "program": "dft", "energy_above_hull_meV_per_atom": 0, "band_gap_eV": 2.01, "magnetic_order": "antiferromagnetic"}, "notes_on_the_results": {"notes": ["With 2% less and more volume (steps of 0.02 in ln V), and the shape and atoms relaxed, in the same magnetic order, the pressure changes by +0.88 and −0.81 GPa, which is a bulk modulus of 42.1 GPa. Each 1% of volume changes a by 0.48%, b by 0.20% and c by 0.32%.", "The r²SCAN gap changes by −2 meV when squeezed and by −3 meV when stretched, so dE/d ln V is −0.02 eV and dE/dP is 0.5 meV per GPa. The two sides differ, so that slope is rough.", "The least direct gap changes by −8 meV when squeezed and by +5 meV when stretched, so its dE/d ln V is 0.34 eV and its dE/dP is −8.1 meV per GPa.", "The integral of the spin density's size, which is 0.69 μB per atom, changes by −0.53% when squeezed and by +0.54% when stretched, so d ln m/d ln V is 0.27.", "A slope of under 1 eV in the volume is within the method's error, so even its sign is unsure.", "The remaining notes are on the crystal's structure and ground state.", "Without a U, the gap in r²SCAN of a compound with moments on an open d shell can be several times too narrow."]}, "run_times": {"this_property": ["r²SCAN relaxation in a fixed cell, 8 runs (20 atoms, 96 k-points, spin-polarised): from 27 s (2 steps) to 60 s (4 steps) on 16 vCPUs (AMD EPYC), summing to 5.7 min.", "r²SCAN single point with band energies, 3 runs (20 atoms, 96 k-points, bands at 47 k-points, spin-polarised): 27 to 29 s each on 16 vCPUs (AMD EPYC), summing to 84 s.", "Together these used 1.9 vCPU-hours."]}}